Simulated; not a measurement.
{"material": "Ir(001) on Al₂O₃(01−12) (corundum structure)", "family": "metal films on oxides and halides", "design": {"metal": "Ir(001)", "substrate": "Al2O3(01-12)"}, "interface": "Ir(001) on Al₂O₃(01−12) (corundum structure)", "metal_structure": "fcc", "model": "A clean film on a clean face, at 0 K. It is strained to a common cell with at least six of its atoms to a layer, and never to a smaller one or a multiple of that, even where the two lattices match, so it usually meets the face at many different sites. The work of adhesion is the work to part them, or twice the metal's surface energy if that is less. The contact angle follows from it by the Young–Dupré equation.", "method": "r²SCAN+rVV10 with PAW at 450 eV, in the DFT code. The learned potential PET-MAD searched for the face's reconstruction and the film's placing, and DFT relaxed the lowest that it found, with the ceramic's lower half held and the film's outer layers rigid. There is no dipole correction. Each material's crystal and surface energy, and an insulator's band edges, were calculated once beforehand, and aren't among this design's timed runs.", "check_against_measurements": {"summary": "The work of adhesion was compared with published wetting, mostly read at second hand (Harding 1970, Ogino 1973, Li 1992, Gladkikh 2015, and others). Nearly all is of liquid drops, whose works were divided by 0.78, the median ratio of the liquids' measured tensions to the calculated surface energies. On 46 pairs, changes were 0.73 J/m² off, against 0.84 for predicting none, but changes of substrate alone were no better than predicting none, and Fe, Co and Ni on silica came out about 1 J/m² too low. So the least change is supported only for a change of metal. A single contact angle, fitted to all pairs, does better, at 0.60. Pairs that reacted in the laboratory were left out, though some are allowed here, such as Ti on MgO. The angle was not scored, and the height and the barrier are unchecked. Three pairs that were found later, on Y₂O₃ and BaTiO₃, were missed by 0.4 to 0.6 J/m², and leave those figures nearly as they are. Only 16 of the listed crystals were compared, so the rest are unchecked, as are films of Sb, Bi and compounds.", "properties": {"work of adhesion": {"bar": "missed, with an error in a change of 0.73 J/m² where at most 0.45 was allowed, and 73% of signs right where 80% were needed", "least_change_taken_as_resolved": "0.8 J/m²"}}, "failed": {"a work of adhesion's change between two substrates": "an error in a change of 0.68 J/m², against a bar of 0.45 and 0.60 for predicting no change"}}, "work_of_adhesion_J_per_m2": 1.91, "work_to_part_J_per_m2": 1.91, "work_to_part_before_sides_relax_J_per_m2": 2.52, "work_to_part_by_PET_MAD_J_per_m2": 1.1, "given_back_as_sides_relax_J_per_m2": {"film": 0.11, "ceramic": 0.5}, "contact_angle_degrees": 118, "metal_surface_energy_J_per_m2": 3.55, "ceramic_surface_energy_mean_of_both_faces_J_per_m2": 2.17, "first_layer_above_highest_ceramic_atom_angstrom": 2.05, "first_layer_to_nearest_ceramic_atom": {"Ir–O": {"least_angstrom": 2.09, "mean_angstrom": 2.49, "film_atoms": 10, "film_atoms_near_the_least": 6, "near_means_within_angstrom": 0.35}, "Ir–Al": {"least_angstrom": 2.6, "mean_angstrom": 2.76, "film_atoms": 10, "film_atoms_near_the_least": 6, "near_means_within_angstrom": 0.35}}, "in_the_top_angstrom_of_a_cell_of_the_bare_face": "4 O and 2 Al", "area_angstrom2": 73.0, "film_principal_strains": [0.0516, -0.0557], "angle_as_laid_between_film_shortest_in_plane_bond_and_face_shortest_repeat_degrees": 0.0, "k_mesh": [5, 2, 1], "electron_barrier_with_HSE06_edges_eV": 4.53, "ceramic_HSE06_gap_on_its_mesh_eV": 8.16, "barrier_range_over_the_middle_atoms_eV": 0.24, "barrier_definition": "The bulk's HSE06 conduction edge, lined up on the electrostatic potential at the slab's middle atoms, less the slab's r²SCAN+rVV10 Fermi level. The range is the span of those atoms' line-ups. That span is between single sites of a thin, relaxed slab, and isn't the mean's error. In 173 test designs the innermost atoms alone moved the mean by at most about 0.25 eV.", "bulk_HSE06_and_r2SCAN_edges_seconds_on_16_CPUs": 27, "structure_relaxed_by_PET_MAD": {"cell_angstrom": [[0.0, 5.12, 0.0], [-14.256, 0.0, 0.0], [0.0, 0.0, 27.838]], "elements": ["O", "O", "O", "O", "O", "O", "Al", "Al", "Al", "Al", "Al", "Al", "O", "O", "O", "O", "O", "O", "Al", "Al", "Al", "Al", "Al", "Al", "O", "O", "O", "O", "O", "O", "O", "O", "O", "O", "O", "O", "Al", "Al", "Al", "Al", "Al", "Al", "O", "O", "O", "O", "O", "O", "Al", "Al", "Al", "Al", "Al", "Al", "O", "O", "O", "O", "O", "O", "O", "O", "O", "O", "O", "O", "Al", "Al", "Al", "Al", "Al", "Al", "O", "O", "O", "O", "O", "O", "Al", "Al", "Al", "Al", "Al", "Al", "O", "O", "O", "O", "O", "O", "Ir", "Ir", "Ir", "Ir", "Ir", "Ir", "Ir", "Ir", "Ir", "Ir", "Ir", "Ir", "Ir", "Ir", "Ir", "Ir", "Ir", "Ir", "Ir", "Ir", "Ir", "Ir", "Ir", "Ir", "Ir", "Ir", "Ir", "Ir", "Ir", "Ir", "Ir", "Ir", "Ir", "Ir", "Ir", "Ir", "Ir", "Ir", "Ir", "Ir"], "positions_angstrom": [[-7.894, 4.013, 5.5], [-3.142, 4.013, 5.5], [-12.646, 4.013, 5.5], [-8.739, 1.453, 5.5], [-3.987, 1.453, 5.5], [-13.491, 1.453, 5.5], [-7.263, 0.559, 5.905], [-2.511, 0.559, 5.905], [-12.015, 0.559, 5.905], [-9.37, 3.12, 5.905], [-4.618, 3.12, 5.905], [-14.122, 3.12, 5.905], [-5.682, 4.595, 6.42], [-0.93, 4.595, 6.42], [-10.434, 4.595, 6.42], [-6.199, 2.035, 6.42], [-1.447, 2.035, 6.42], [-10.951, 2.035, 6.42], [-7.113, 3.477, 7.186], [-2.361, 3.477, 7.186], [-11.865, 3.477, 7.186], [-9.52, 0.916, 7.186], [-4.768, 0.916, 7.186], [-0.016, 0.916, 7.186], [-7.862, 0.176, 7.635], [-3.11, 0.176, 7.635], [-12.614, 0.176, 7.635], [-8.772, 2.736, 7.635], [-4.019, 2.736, 7.635], [-13.524, 2.736, 7.635], [-5.49, 1.002, 8.912], [-0.738, 1.002, 8.912], [-10.242, 1.002, 8.912], [-6.391, 3.562, 8.912], [-1.639, 3.562, 8.912], [-11.143, 3.562, 8.912], [-9.502, 2.791, 9.304], [-4.75, 2.791, 9.304], [-14.254, 2.791, 9.304], [-7.13, 0.23, 9.304], [-2.378, 0.23, 9.304], [-11.882, 0.23, 9.304], [-8.048, 1.672, 9.998], [-3.296, 1.672, 9.998], [-12.8, 1.672, 9.998], [-8.584, 4.233, 9.998], [-3.832, 4.233, 9.998], [-13.336, 4.233, 9.998], [-9.503, 0.556, 10.703], [-4.75, 0.553, 10.702], [-14.252, 0.557, 10.696], [-7.133, 3.117, 10.695], [-2.378, 3.113, 10.702], [-11.882, 3.116, 10.703], [-5.486, 2.345, 11.071], [-0.73, 2.345, 11.072], [-10.238, 2.348, 11.072], [-6.398, 4.904, 11.072], [-1.642, 4.904, 11.071], [-11.147, 4.907, 11.072], [-7.86, 3.198, 12.4], [-3.102, 3.186, 12.411], [-12.596, 3.204, 12.406], [-8.789, 0.645, 12.405], [-4.026, 0.626, 12.411], [-13.525, 0.638, 12.401], [-7.151, 5.011, 12.769], [-2.378, 4.985, 12.772], [-11.876, 4.982, 12.778], [-9.51, 2.422, 12.779], [-4.752, 2.426, 12.772], [0.022, 2.449, 12.77], [-5.69, 3.858, 13.524], [-0.925, 3.853, 13.511], [-10.438, 3.863, 13.532], [-6.203, 1.294, 13.509], [-1.438, 1.296, 13.525], [-10.947, 1.303, 13.532], [-7.133, 2.777, 14.146], [-2.392, 2.772, 14.225], [-11.856, 2.781, 14.289], [-9.528, 0.222, 14.29], [-4.736, 0.211, 14.223], [-14.252, 0.215, 14.151], [-7.912, 4.48, 14.505], [-3.082, 4.521, 14.517], [-12.689, 4.462, 14.548], [-8.696, 1.903, 14.55], [-4.046, 1.96, 14.516], [-13.471, 1.917, 14.506], [-13.622, 4.626, 16.58], [-10.598, 4.666, 16.665], [-7.848, 4.629, 16.614], [-5.017, 4.655, 16.723], [-16.412, 4.665, 16.512], [-13.526, 7.191, 16.611], [-10.773, 7.226, 16.661], [-7.722, 7.184, 16.567], [-4.929, 7.226, 16.518], [-16.355, 7.215, 16.722], [-14.938, 5.876, 18.477], [-12.13, 5.898, 18.509], [-9.241, 5.895, 18.527], [-6.438, 5.902, 18.495], [-3.561, 5.909, 18.521], [-14.932, 3.343, 18.49], [-12.128, 3.334, 18.528], [-9.238, 3.336, 18.507], [-6.432, 3.315, 18.476], [-3.55, 3.349, 18.523], [-13.536, 4.623, 20.421], [-10.685, 4.623, 20.421], [-7.834, 4.623, 20.421], [-4.982, 4.623, 20.421], [-16.387, 4.623, 20.421], [-13.536, 7.183, 20.421], [-10.685, 7.183, 20.421], [-7.834, 7.183, 20.421], [-4.982, 7.183, 20.421], [-16.387, 7.183, 20.421], [-14.962, 5.903, 22.338], [-12.11, 5.903, 22.338], [-9.259, 5.903, 22.338], [-6.408, 5.903, 22.338], [-3.557, 5.903, 22.338], [-14.962, 3.342, 22.338], [-12.11, 3.342, 22.338], [-9.259, 3.342, 22.338], [-6.408, 3.342, 22.338], [-3.557, 3.342, 22.338]]}, "structure_relaxed_by_DFT": {"cell_angstrom": [[0.0, 5.12, 0.0], [-14.256, 0.0, 0.0], [0.0, 0.0, 27.838]], "elements": ["O", "O", "O", "O", "O", "O", "Al", "Al", "Al", "Al", "Al", "Al", "O", "O", "O", "O", "O", "O", "Al", "Al", "Al", "Al", "Al", "Al", "O", "O", "O", "O", "O", "O", "O", "O", "O", "O", "O", "O", "Al", "Al", "Al", "Al", "Al", "Al", "O", "O", "O", "O", "O", "O", "Al", "Al", "Al", "Al", "Al", "Al", "O", "O", "O", "O", "O", "O", "O", "O", "O", "O", "O", "O", "Al", "Al", "Al", "Al", "Al", "Al", "O", "O", "O", "O", "O", "O", "Al", "Al", "Al", "Al", "Al", "Al", "O", "O", "O", "O", "O", "O", "Ir", "Ir", "Ir", "Ir", "Ir", "Ir", "Ir", "Ir", "Ir", "Ir", "Ir", "Ir", "Ir", "Ir", "Ir", "Ir", "Ir", "Ir", "Ir", "Ir", "Ir", "Ir", "Ir", "Ir", "Ir", "Ir", "Ir", "Ir", "Ir", "Ir", "Ir", "Ir", "Ir", "Ir", "Ir", "Ir", "Ir", "Ir", "Ir", "Ir"], "positions_angstrom": [[-7.894, 4.013, 5.5], [-3.142, 4.013, 5.5], [-12.646, 4.013, 5.5], [-8.739, 1.453, 5.5], [-3.987, 1.453, 5.5], [-13.491, 1.453, 5.5], [-7.263, 0.559, 5.905], [-2.511, 0.559, 5.905], [-12.015, 0.559, 5.905], [-9.37, 3.12, 5.905], [-4.618, 3.12, 5.905], [-14.122, 3.12, 5.905], [-5.682, 4.595, 6.42], [-0.93, 4.595, 6.42], [-10.434, 4.595, 6.42], [-6.199, 2.035, 6.42], [-1.447, 2.035, 6.42], [-10.951, 2.035, 6.42], [-7.113, 3.477, 7.186], [-2.361, 3.477, 7.186], [-11.865, 3.477, 7.186], [-9.52, 0.916, 7.186], [-4.768, 0.916, 7.186], [-0.016, 0.916, 7.186], [-7.862, 0.176, 7.635], [-3.11, 0.176, 7.635], [-12.614, 0.176, 7.635], [-8.772, 2.736, 7.635], [-4.019, 2.736, 7.635], [-13.524, 2.736, 7.635], [-5.49, 1.002, 8.912], [-0.738, 1.002, 8.912], [-10.242, 1.002, 8.912], [-6.391, 3.562, 8.912], [-1.639, 3.562, 8.912], [-11.143, 3.562, 8.912], [-9.502, 2.791, 9.304], [-4.75, 2.791, 9.304], [-14.254, 2.791, 9.304], [-7.13, 0.23, 9.304], [-2.378, 0.23, 9.304], [-11.882, 0.23, 9.304], [-8.048, 1.672, 9.998], [-3.296, 1.672, 9.998], [-12.8, 1.672, 9.998], [-8.584, 4.233, 9.998], [-3.832, 4.233, 9.998], [-13.336, 4.233, 9.998], [-9.504, 0.555, 10.696], [-4.75, 0.552, 10.696], [-14.253, 0.555, 10.688], [-7.131, 3.115, 10.688], [-2.378, 3.112, 10.696], [-11.881, 3.115, 10.696], [-5.486, 2.344, 11.064], [-0.732, 2.345, 11.063], [-10.238, 2.347, 11.064], [-6.396, 4.905, 11.063], [-1.642, 4.904, 11.064], [-11.146, 4.907, 11.064], [-7.861, 3.195, 12.386], [-3.103, 3.186, 12.401], [-12.596, 3.204, 12.396], [-8.788, 0.644, 12.396], [-4.025, 0.626, 12.401], [-13.524, 0.635, 12.387], [-7.146, 5.011, 12.755], [-2.377, 4.984, 12.762], [-11.877, 4.98, 12.766], [-9.507, 2.419, 12.766], [-4.751, 2.425, 12.762], [0.018, 2.45, 12.755], [-5.685, 3.864, 13.498], [-0.922, 3.859, 13.489], [-10.436, 3.862, 13.508], [-6.206, 1.298, 13.488], [-1.442, 1.304, 13.499], [-10.948, 1.302, 13.508], [-7.134, 2.778, 14.122], [-2.398, 2.771, 14.206], [-11.855, 2.78, 14.258], [-9.528, 0.22, 14.259], [-4.73, 0.21, 14.205], [-14.25, 0.218, 14.122], [-7.907, 4.489, 14.471], [-3.077, 4.525, 14.502], [-12.681, 4.472, 14.538], [-8.704, 1.912, 14.54], [-4.051, 1.965, 14.5], [-13.476, 1.928, 14.472], [-13.62, 4.62, 16.549], [-10.581, 4.662, 16.63], [-7.822, 4.622, 16.555], [-5.028, 4.634, 16.69], [-16.414, 4.636, 16.515], [-13.559, 7.183, 16.556], [-10.799, 7.222, 16.628], [-7.747, 7.179, 16.548], [-4.961, 7.197, 16.512], [-16.348, 7.194, 16.69], [-14.923, 5.891, 18.439], [-12.147, 5.904, 18.44], [-9.232, 5.896, 18.464], [-6.436, 5.908, 18.429], [-3.572, 5.908, 18.454], [-14.94, 3.349, 18.428], [-12.142, 3.336, 18.465], [-9.229, 3.343, 18.439], [-6.452, 3.33, 18.439], [-3.546, 3.347, 18.454], [-13.539, 4.62, 20.383], [-10.688, 4.62, 20.383], [-7.836, 4.62, 20.383], [-4.985, 4.62, 20.383], [-16.39, 4.62, 20.383], [-13.539, 7.18, 20.383], [-10.688, 7.18, 20.383], [-7.836, 7.18, 20.383], [-4.985, 7.18, 20.383], [-16.39, 7.18, 20.383], [-14.964, 5.9, 22.3], [-12.113, 5.9, 22.3], [-9.262, 5.9, 22.3], [-6.41, 5.9, 22.3], [-3.559, 5.9, 22.3], [-14.964, 3.34, 22.3], [-12.113, 3.34, 22.3], [-9.262, 3.34, 22.3], [-6.41, 3.34, 22.3], [-3.559, 3.34, 22.3]]}, "run_times": ["search of a film's placings with PET-MAD (130 atoms): 79 s on 16 vCPUs (AMD EPYC).", "r²SCAN+rVV10 relaxation of a slab, 5 runs (40 to 130 atoms): 33 to 668 s each on 16 vCPUs (AMD EPYC, Intel Xeon).", "r²SCAN+rVV10 levels of a slab (130 atoms): 157 s on 16 vCPUs (AMD EPYC)."]}